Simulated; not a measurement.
{"material": "GaN/In₀.₁₂₅Al₀.₃₇₅Ga₀.₅N on GaN(0001)", "family": "junctions of wurtzite nitrides and oxides", "design": {"substrate": "GaN", "face": "0001", "first": "GaN", "second": "In0.125Al0.375Ga0.5N"}, "junction": "GaN/In₀.₁₂₅Al₀.₃₇₅Ga₀.₅N on GaN(0001)", "substrate": "GaN", "face": "0001", "method": "VASP 6.6.1, with our DFT code for larger cells. Each layer is strained to the substrate's lattice and relaxed in r²SCAN+rVV10. Its band edges are HSE06's, plus the shift that spin–orbit coupling gives the valence edge in r²SCAN. A superlattice of the two, relaxed in r²SCAN, lines them up. An alloy's conduction edge is the centre of its lowest unfolded valley. For the second layer, our DFT code then relaxed the small cell and several random ones of 256 atoms in r²SCAN+rVV10, under the same strain, and calculated their levels in HSE06. The random cells' mean edges take the place of the small cell's. They are lined up with that cell by the mean potential at their atoms. The two programs' energies are matched at the small cell's highest filled and lowest empty levels, and our DFT code's unfolded weights are scaled to match VASP's in the small cell. The superlattice, the spin–orbit shift and the structures that are shown are the small cell's.", "check_against_measurements": {"summary": "Against ten measured wurtzite junctions, all with GaN or ZnO as one side, changes in the barrier for holes were worse than predicting none. That comes from ScAlN on GaN, which missed a second-hand value (Jin et al., 2020, as quoted by Lonergan et al., 2026) by 0.79 eV. Our DFT code gives the same barrier within 0.01, and the cause is unchecked. Scandium was left out of these rules after that was seen. The other nine missed by 0.07 on average, where their measured barriers average only 0.11 and none is over 0.25, so they miss the bar too. Of four barriers for electrons, two came out at about half the measured value, and one at over twice it. Larger barriers are unchecked, and the gaps weren't scored.", "properties": {"barrier for electrons": {"bar": "missed, with only four measured junctions against the six needed, which were 0.18 eV off on barriers that average 0.33", "least_change_taken_as_resolved": "0.35 eV"}, "barrier for holes": {"bar": "missed, with an error in a change of 0.25 eV, or 0.09 without one junction with scandium, where predicting no change has 0.17 and the bar is half of that", "least_change_taken_as_resolved": "0.35 eV"}}, "failed": {"barrier for holes, counting one junction with scandium, which was then left out of the family": "an error in a change of 0.25 eV, against a bar of 0.09 and 0.17 for predicting no change"}}, "limits": "The atoms are at rest and the interfaces abrupt. Each layer is taken as coherent and uniform, whether or not it could be grown so. This method's gaps are mostly too small, by up to about 0.3 eV in cubic III–V compounds, 0.5 in cubic II–VI ones and 0.9 in ZnO, so it can close a narrow gap that is really open. On this polar face the layers' polarisation gives them fields. The barriers are the steps at the interfaces, without those. In the second layer, the small cell lines indium up in a chain, which tends to lift and split its top valence levels. That is why the edges are from larger cells. The splitting and the structures that are shown, the superlattice's too, have the chain, and aren't the random alloy's. The random cells' standard errors are only from the scatter between them, and their edges aren't known to have converged with their size. In the second layer, the highest level of some random cells is a tail state with little of Γ's weight, and their band itself lies lower. The line-up is the mean over two cuts of the alloy's cell, of which the first is shown. The check against measurements was made without the larger cells, so it doesn't test that step.", "definition": "A barrier is the step in energy that a carrier meets in passing from the first layer into the second, as the mean of the superlattice's two interfaces. For electrons it is the second layer's conduction edge less the first's, and for holes the first layer's valence edge less the second's.", "barriers_eV": {"HSE06": {"electrons": 0.038, "holes": 0.174}, "HSE06 with spin–orbit coupling": {"electrons": 0.038, "holes": 0.175}}, "alignment_as_calculated": "of type I, with both carriers in the first layer, though its smaller barrier is near enough to zero for the method's error to change the type", "fields_along_0001_in_the_superlattices_layers_MV_per_cm": [-0.2, 0.6], "first_layer": {"material": "GaN", "cell": "four atoms", "unstrained_a_by_Vegards_law_A": 3.182, "mean_strain_in_plane_percent": 0.0, "strain_along_growth_axis_percent": -0.0, "mean_tensile_stress_in_plane_GPa": 0.0, "mean_bond_lengths_A": {"Ga–N": 1.947}, "band_gap_eV": {"HSE06": 3.224, "HSE06 with spin–orbit coupling": 3.223}, "HSE06_valleys_above_conduction_edge_eV": {"Γ": [-0.0], "U": [2.18, 2.18, 2.18], "K": [3.11], "M": [3.15, 3.15, 3.15]}, "r2SCAN_splitting_of_top_two_valence_bands_eV": 0.004, "structure_before_relaxing": {"cell_A": [[3.182, 0.0, 0.0], [-1.591, 2.756, 0.0], [0.0, 0.0, 5.181]], "symbols": ["Ga", "N", "Ga", "N"], "positions_A": [[0.0, 1.837, 1.295], [0.0, 1.837, 3.238], [1.591, 0.919, 3.886], [1.591, 0.919, 0.648]]}, "structure_after_relaxing": {"cell_A": [[3.182, 0.0, 0.0], [-1.591, 2.756, 0.0], [0.0, 0.0, 5.181]], "symbols": ["Ga", "N", "Ga", "N"], "positions_A": [[0.0, 1.837, 1.291], [0.0, 1.837, 3.243], [1.591, 0.919, 3.881], [1.591, 0.919, 0.652]]}}, "second_layer": {"material": "In0.125Al0.375Ga0.5N", "cell": "one special quasirandom structure of 32 atoms, and 12 random cells of 256 for its edges", "unstrained_a_by_Vegards_law_A": 3.197, "mean_strain_in_plane_percent": -0.47, "strain_along_growth_axis_percent": 0.5, "mean_tensile_stress_in_plane_GPa": -1.8, "mean_bond_lengths_A": {"Al–N": 1.903, "Ga–N": 1.951, "In–N": 2.091}, "band_gap_eV": {"HSE06": 3.437, "HSE06 with spin–orbit coupling": 3.436}, "standard_errors_of_the_random_cells_mean_eV": {"valence_edge": 0.015, "conduction_edge": 0.004, "gap": 0.018}, "small_cells_HSE06_valleys_above_its_own_conduction_edge_eV": {"Γ": [0.0], "U": [1.97, 1.94, 1.94], "K": [2.6], "M": [2.92, 2.81, 2.81]}, "small_cells_r2SCAN_splitting_of_top_two_valence_bands_by_strain_and_its_low_symmetry_eV": 0.23, "small_cells_own_highest_level_above_the_valence_edge_eV": 0.18, "structure_before_relaxing": {"cell_A": [[6.364, 0.0, 0.0], [-3.182, 5.511, 0.0], [0.0, 0.0, 10.367]], "symbols": ["Al", "N", "Ga", "N", "In", "N", "Ga", "N", "Al", "N", "Ga", "N", "In", "N", "Ga", "N", "Ga", "N", "Ga", "N", "Al", "N", "Al", "N", "Ga", "N", "Ga", "N", "Al", "N", "Al", "N"], "positions_A": [[0.0, 1.837, 1.296], [0.0, 1.837, 3.24], [1.591, 0.919, 3.888], [1.591, 0.919, 0.648], [0.0, 1.837, 6.48], [0.0, 1.837, 8.423], [1.591, 0.919, 9.071], [1.591, 0.919, 5.832], [-1.591, 4.593, 1.296], [-1.591, 4.593, 3.24], [0.0, 3.674, 3.888], [0.0, 3.674, 0.648], [-1.591, 4.593, 6.48], [-1.591, 4.593, 8.423], [0.0, 3.674, 9.071], [0.0, 3.674, 5.832], [3.182, 1.837, 1.296], [3.182, 1.837, 3.24], [4.773, 0.919, 3.888], [4.773, 0.919, 0.648], [3.182, 1.837, 6.48], [3.182, 1.837, 8.423], [4.773, 0.919, 9.071], [4.773, 0.919, 5.832], [1.591, 4.593, 1.296], [1.591, 4.593, 3.24], [3.182, 3.674, 3.888], [3.182, 3.674, 0.648], [1.591, 4.593, 6.48], [1.591, 4.593, 8.423], [3.182, 3.674, 9.071], [3.182, 3.674, 5.832]]}, "structure_after_relaxing": {"cell_A": [[6.364, 0.0, 0.0], [-3.182, 5.511, 0.0], [0.0, 0.0, 10.39]], "symbols": ["Al", "N", "Ga", "N", "In", "N", "Ga", "N", "Al", "N", "Ga", "N", "In", "N", "Ga", "N", "Ga", "N", "Ga", "N", "Al", "N", "Al", "N", "Ga", "N", "Ga", "N", "Al", "N", "Al", "N"], "positions_A": [[-0.019, 1.826, 1.28], [-0.022, 1.824, 3.188], [1.598, 0.923, 3.809], [1.56, 0.901, 0.739], [0.01, 1.843, 6.513], [-0.026, 1.822, 8.635], [1.612, 0.931, 9.181], [1.732, 1.0, 5.73], [-1.61, 4.582, 1.28], [-1.613, 4.58, 3.188], [0.007, 3.679, 3.809], [-0.031, 3.656, 0.739], [-1.581, 4.598, 6.513], [-1.617, 4.578, 8.635], [0.021, 3.686, 9.181], [0.141, 3.756, 5.73], [3.191, 1.843, 1.28], [3.196, 1.845, 3.212], [4.756, 0.909, 3.88], [4.791, 0.929, 0.612], [3.183, 1.838, 6.481], [3.214, 1.856, 8.433], [4.757, 0.909, 9.105], [4.652, 0.849, 5.844], [1.6, 4.598, 1.28], [1.605, 4.601, 3.212], [3.165, 3.664, 3.88], [3.2, 3.685, 0.612], [1.592, 4.593, 6.481], [1.623, 4.611, 8.433], [3.166, 3.665, 9.105], [3.061, 3.604, 5.844]]}}, "superlattice_before_relaxing": {"cell_A": [[6.364, 0.0, 0.0], [-3.182, 5.511, 0.0], [0.0, 0.0, 31.127]], "symbols": ["Ga", "N", "Ga", "N", "Ga", "N", "Ga", "N", "Ga", "N", "Ga", "N", "Ga", "N", "Ga", "N", "Ga", "N", "Ga", "N", "Ga", "N", "Ga", "N", "Ga", "N", "Ga", "N", "Ga", "N", "Ga", "N", "Ga", "N", "Ga", "N", "Ga", "N", "Ga", "N", "Ga", "N", "Ga", "N", "Ga", "N", "Ga", "N", "Al", "N", "Ga", "N", "In", "N", "Ga", "N", "Al", "N", "Ga", "N", "In", "N", "Ga", "N", "Ga", "N", "Ga", "N", "Al", "N", "Al", "N", "Ga", "N", "Ga", "N", "Al", "N", "Al", "N", "Al", "N", "Ga", "N", "Al", "N", "Ga", "N", "Ga", "N", "Ga", "N", "Ga", "N", "Ga", "N"], "positions_A": [[0.0, 1.837, 1.291], [-0.0, 1.837, 3.243], [1.591, 0.919, 3.881], [1.591, 0.919, 0.652], [0.0, 1.837, 6.471], [-0.0, 1.837, 8.423], [1.591, 0.919, 9.062], [1.591, 0.919, 5.833], [0.0, 1.837, 11.652], [-0.0, 1.837, 13.604], [1.591, 0.919, 14.243], [1.591, 0.919, 11.014], [-1.591, 4.593, 1.291], [-1.591, 4.593, 3.243], [-0.0, 3.674, 3.881], [0.0, 3.674, 0.652], [-1.591, 4.593, 6.471], [-1.591, 4.593, 8.423], [-0.0, 3.674, 9.062], [0.0, 3.674, 5.833], [-1.591, 4.593, 11.652], [-1.591, 4.593, 13.604], [-0.0, 3.674, 14.243], [0.0, 3.674, 11.014], [3.182, 1.837, 1.291], [3.182, 1.837, 3.243], [4.773, 0.919, 3.881], [4.773, 0.919, 0.652], [3.182, 1.837, 6.471], [3.182, 1.837, 8.423], [4.773, 0.919, 9.062], [4.773, 0.919, 5.833], [3.182, 1.837, 11.652], [3.182, 1.837, 13.604], [4.773, 0.919, 14.243], [4.773, 0.919, 11.014], [1.591, 4.593, 1.291], [1.591, 4.593, 3.243], [3.182, 3.674, 3.881], [3.182, 3.674, 0.652], [1.591, 4.593, 6.471], [1.591, 4.593, 8.423], [3.182, 3.674, 9.062], [3.182, 3.674, 5.833], [1.591, 4.593, 11.652], [1.591, 4.593, 13.604], [3.182, 3.674, 14.243], [3.182, 3.674, 11.014], [-0.019, 1.826, 16.823], [-0.022, 1.824, 18.73], [1.598, 0.923, 19.352], [1.56, 0.901, 16.282], [0.01, 1.843, 22.056], [-0.026, 1.822, 24.178], [1.612, 0.931, 24.723], [1.732, 1.0, 21.273], [-1.61, 4.582, 16.823], [-1.613, 4.58, 18.73], [0.007, 3.679, 19.352], [-0.031, 3.656, 16.282], [-1.581, 4.598, 22.056], [-1.617, 4.578, 24.178], [0.021, 3.686, 24.723], [0.141, 3.756, 21.273], [3.191, 1.843, 16.823], [3.196, 1.845, 18.755], [4.756, 0.909, 19.423], [4.791, 0.929, 16.155], [3.183, 1.838, 22.023], [3.214, 1.856, 23.975], [4.757, 0.909, 24.647], [4.652, 0.849, 21.387], [1.6, 4.598, 16.823], [1.605, 4.601, 18.755], [3.165, 3.664, 19.423], [3.2, 3.685, 16.155], [1.592, 4.593, 22.023], [1.623, 4.611, 23.975], [3.166, 3.665, 24.647], [3.061, 3.604, 21.387], [-0.019, 1.826, 27.213], [-0.022, 1.824, 29.12], [1.598, 0.923, 29.741], [1.56, 0.901, 26.671], [-1.61, 4.582, 27.213], [-1.613, 4.58, 29.12], [0.007, 3.679, 29.741], [-0.031, 3.656, 26.671], [3.191, 1.843, 27.213], [3.196, 1.845, 29.145], [4.756, 0.909, 29.813], [4.791, 0.929, 26.544], [1.6, 4.598, 27.213], [1.605, 4.601, 29.145], [3.165, 3.664, 29.813], [3.2, 3.685, 26.544]]}, "superlattice_after_relaxing": {"cell_A": [[6.364, 0.0, 0.0], [-3.182, 5.511, 0.0], [0.0, 0.0, 31.127]], "symbols": ["Ga", "N", "Ga", "N", "Ga", "N", "Ga", "N", "Ga", "N", "Ga", "N", "Ga", "N", "Ga", "N", "Ga", "N", "Ga", "N", "Ga", "N", "Ga", "N", "Ga", "N", "Ga", "N", "Ga", "N", "Ga", "N", "Ga", "N", "Ga", "N", "Ga", "N", "Ga", "N", "Ga", "N", "Ga", "N", "Ga", "N", "Ga", "N", "Al", "N", "Ga", "N", "In", "N", "Ga", "N", "Al", "N", "Ga", "N", "In", "N", "Ga", "N", "Ga", "N", "Ga", "N", "Al", "N", "Al", "N", "Ga", "N", "Ga", "N", "Al", "N", "Al", "N", "Al", "N", "Ga", "N", "Al", "N", "Ga", "N", "Ga", "N", "Ga", "N", "Ga", "N", "Ga", "N"], "positions_A": [[-0.008, 1.832, 1.269], [-0.007, 1.833, 3.226], [1.583, 0.914, 3.869], [1.578, 0.911, 0.615], [-0.008, 1.833, 6.466], [-0.005, 1.834, 8.422], [1.587, 0.916, 9.062], [1.584, 0.914, 5.826], [0.001, 1.838, 11.656], [0.006, 1.841, 13.61], [1.589, 0.917, 14.263], [1.59, 0.918, 11.016], [-1.599, 4.588, 1.269], [-1.598, 4.588, 3.226], [-0.008, 3.669, 3.869], [-0.014, 3.666, 0.615], [-1.599, 4.588, 6.466], [-1.596, 4.59, 8.422], [-0.004, 3.672, 9.062], [-0.007, 3.67, 5.826], [-1.59, 4.593, 11.656], [-1.585, 4.596, 13.61], [-0.002, 3.673, 14.264], [-0.001, 3.674, 11.016], [3.168, 1.829, 1.265], [3.172, 1.831, 3.223], [4.764, 0.913, 3.864], [4.765, 0.914, 0.634], [3.176, 1.833, 6.466], [3.179, 1.835, 8.422], [4.769, 0.916, 9.065], [4.766, 0.914, 5.822], [3.179, 1.836, 11.662], [3.18, 1.836, 13.619], [4.78, 0.923, 14.248], [4.772, 0.918, 11.022], [1.577, 4.585, 1.265], [1.581, 4.587, 3.223], [3.173, 3.669, 3.864], [3.174, 3.67, 0.634], [1.585, 4.589, 6.466], [1.588, 4.591, 8.422], [3.178, 3.672, 9.065], [3.175, 3.67, 5.822], [1.588, 4.591, 11.662], [1.589, 4.592, 13.619], [3.189, 3.678, 14.248], [3.181, 3.673, 11.022], [0.003, 1.839, 16.825], [-0.003, 1.836, 18.73], [1.611, 0.93, 19.361], [1.56, 0.901, 16.232], [0.014, 1.845, 22.063], [-0.024, 1.823, 24.186], [1.617, 0.934, 24.727], [1.738, 1.003, 21.282], [-1.588, 4.595, 16.825], [-1.594, 4.591, 18.73], [0.02, 3.686, 19.361], [-0.031, 3.656, 16.232], [-1.577, 4.601, 22.063], [-1.615, 4.579, 24.186], [0.026, 3.689, 24.727], [0.147, 3.759, 21.282], [3.194, 1.844, 16.807], [3.201, 1.848, 18.745], [4.766, 0.915, 19.41], [4.818, 0.945, 16.197], [3.191, 1.843, 22.024], [3.22, 1.859, 23.98], [4.759, 0.911, 24.661], [4.659, 0.853, 21.38], [1.603, 4.6, 16.807], [1.61, 4.604, 18.745], [3.176, 3.671, 19.41], [3.227, 3.7, 16.197], [1.6, 4.598, 22.024], [1.629, 4.615, 23.98], [3.168, 3.666, 24.661], [3.068, 3.609, 21.38], [-0.015, 1.829, 27.214], [-0.016, 1.828, 29.115], [1.573, 0.908, 29.781], [1.561, 0.901, 26.673], [-1.606, 4.584, 27.214], [-1.607, 4.584, 29.115], [-0.018, 3.664, 29.781], [-0.03, 3.657, 26.673], [3.185, 1.839, 27.238], [3.178, 1.835, 29.183], [4.772, 0.918, 29.812], [4.789, 0.928, 26.563], [1.594, 4.594, 27.238], [1.587, 4.591, 29.183], [3.181, 3.673, 29.812], [3.198, 3.683, 26.563]]}, "run_times": ["r²SCAN+rVV10 relaxation of the 32-atom cell in our DFT code (32 atoms): 13 s on 16 vCPUs (AMD EPYC).", "HSE06 levels of the 32-atom cell in our DFT code (32 atoms): 69 s on 16 vCPUs (Intel Xeon).", "r²SCAN+rVV10 relaxation of a random cell of 256 atoms in our DFT code, 12 runs (256 atoms): 131 to 962 s each on 32 vCPUs (AMD EPYC, Intel Xeon).", "HSE06 levels of a random cell of 256 atoms in our DFT code, 6 runs (256 atoms): 112 to 380 s each on 32 vCPUs (AMD EPYC, Intel Xeon).", "HSE06 levels of a random cell of 256 atoms in our DFT code, 6 runs (256 atoms): 15 to 24 s each on one H100."]}